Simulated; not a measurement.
{"formula": "CaPd5P2", "space_group": "Immm", "property": "vacancy", "of": {"defect": "Pd vacancy", "site": ["Pd", "8l", 0, 0.198, 0.3452], "charge": 0}, "method": {"name": "r²SCAN supercell, relaxed in a fixed cell", "program": "dft", "known_error": "In 25 pure metals the vacancy's energy was 0.3 eV from the measured one on average and up to 1.1 eV off; no alloy or metallic compound was checked, and of magnetic compounds only two oxides, whose O vacancies were 0.3 and 0.9 eV too high."}, "notes": ["It is in a supercell of 64 atoms that repeats every 10.7 Å.", "In the compound the chemical potential of Pd is at most its element's, and wherever it is lower, the vacancy costs less by as much.", "An element's sites are numbered in the order in which the structure lists them."], "structure": {"cell": {"a": 4.043, "b": 6.951, "c": 9.356}, "sites": [["Ca", "2a", 0, 0, 0], ["Pd", "2d", 0.5, 0, 0.5], ["Pd", "8l", 0, 0.198, 0.3452], ["P", "4j", 0.5, 0, 0.2525]], "relaxed_in": "r²SCAN", "starting_structure": "a calculated one from the Open Quantum Materials Database"}, "values": {"formation_energy_with_its_atom_put_in_its_element_eV": 1.11, "the_same_with_no_atom_moved_eV": 1.36, "element_as": "fcc Pd (space group Fm-3m, ferromagnetic in r²SCAN, unlike the real metal; the moments lower that metal by about 10 meV per Pd atom)", "change_of_net_moment_muB": 0.0}, "ground_state": {"method": "r²SCAN", "program": "dft", "energy_above_hull_meV_per_atom": 47, "magnetic_order": "none"}, "notes_on_the_results": {"notes": ["Of the sites that DFT relaxed, the cheapest is Pd2.", "Relaxing moves the nearest atoms: 3 P by 0.04 Å inwards on average.", "A learned potential (PET-OMat) gave DFT its first guesses, and found no other low minimum by pushing the atoms around this vacancy. Also relaxed: Pd1, 0.23 eV higher (its largest move is P's 0.28 Å). That comparison is only on the relaxation's coarser k-points."]}, "run_times": {"this_property": ["The learned potential PET-OMat, relaxations of a supercell with a vacancy (63 atoms, 2 defect positions): 45 s on 16 vCPUs (AMD EPYC).", "r²SCAN relaxation in a fixed cell, 3 runs (16 k-points): from 56 s (64 atoms, 6 steps) to 81 s (63 atoms, 5 steps) on 16 vCPUs, summing to 3.3 min.", "r²SCAN single point, 8 runs: from 26 s (8 atoms, 1,176 k-points) to 3.0 min (63 atoms, 147 k-points) on 16 vCPUs, summing to 9.2 min.", "r²SCAN single point (8 atoms, 128 k-points): 21 s on 4 vCPUs (Intel Xeon).", "Together these used 3.6 vCPU-hours.", "Its runs, timed or not, include those on the perfect crystal, but not any shared ones behind its element's energy."]}}